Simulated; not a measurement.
{"formula": "MgZn2O3", "space_group": "Cc", "property": "electric field gradients and quadrupole couplings", "method": {"name": "r²SCAN", "program": "dft", "known_error": "In our tests on 74 crystals, 83 quadrupole couplings of various elements lay typically 10% from the measured ones, and within 25% four times in five, though small ones can be far off."}, "notes": ["The gradients are for atoms at rest. Vzz is the tensor's principal value of largest size. A coupling is the size of eQVzz/h, for the isotope's tabulated quadrupole moment Q (Stone, IAEA, INDC(NDS)-0833, 2021). A site's number counts its element's sites in the structure's order.", "The remaining notes are on the crystal's structure and ground state.", "The gap of an oxide of Zn, Cd, In or tetravalent Sn in r²SCAN is often half the real one."], "caution": "Some of these results are doubtful; see the notes after them.", "values": {"sites": {"Mg": {"Vzz_1e21_V_per_m2": -0.145, "asymmetry": 0.59, "isotope": "25Mg", "quadrupole_coupling_size_MHz": 0.696, "highest_NQR_line_MHz": 0.197}, "Zn1": {"Vzz_1e21_V_per_m2": 0.25, "asymmetry": 0.71, "Vzz_axis": "at 34° to its shortest bond (to O)", "isotope": "67Zn", "quadrupole_coupling_size_MHz": 0.734, "highest_NQR_line_MHz": 0.204}, "Zn2": {"Vzz_1e21_V_per_m2": -0.39, "asymmetry": 0.36, "Vzz_axis": "towards a neighbouring O", "isotope": "67Zn", "quadrupole_coupling_size_MHz": 1.16, "highest_NQR_line_MHz": 0.341}, "O1": {"Vzz_1e21_V_per_m2": -3.42, "asymmetry": 0.03, "isotope": "17O", "quadrupole_coupling_size_MHz": 2.11, "highest_NQR_line_MHz": 0.634}, "O2": {"Vzz_1e21_V_per_m2": -3.47, "asymmetry": 0.02, "isotope": "17O", "quadrupole_coupling_size_MHz": 2.15, "highest_NQR_line_MHz": 0.645}, "O3": {"Vzz_1e21_V_per_m2": -3.57, "asymmetry": 0.9, "isotope": "17O", "quadrupole_coupling_size_MHz": 2.21, "highest_NQR_line_MHz": 0.593}}}, "structure": {"cell": {"a": 5.576, "b": 9.65, "c": 5.587, "beta": 109.62}, "sites": [["Mg", "4a", 0, 0.0844, 0], ["Zn", "4a", 0.0005, 0.2495, 0.5022], ["Zn", "4a", 0.0031, 0.4174, 0.0023], ["O", "4a", 0.3742, 0.0837, 0.1265], ["O", "4a", 0.377, 0.25, 0.6264], ["O", "4a", 0.3783, 0.4184, 0.1275]], "relaxed_in": "r²SCAN", "starting_structure": "a calculated one from the Alexandria database"}, "ground_state": {"method": "r²SCAN", "program": "dft", "energy_above_hull_meV_per_atom": 47, "magnetic_order": "none"}, "notes_on_the_results": {"notes": ["Where the asymmetry is near 1, Vzz's sign and axis say little.", "The remaining notes are on the crystal's structure and ground state.", "Learned potentials relaxed some other structures of this formula and put them higher, and DFT didn't calculate them, so one may still be lower."]}, "run_times": {"this_property": ["r²SCAN single point with electric field gradients (12 atoms, 256 k-points): 20 s on 4 vCPUs (AMD EPYC)."]}}